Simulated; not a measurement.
{"series": "On fluorinated α-Al₂O₃(0001), with 10.2 F per nm², BCl₃ hands one Cl after another to one Al atom", "what_changes": "the number that the atom has already", "about": "These values are gathered from the members' own records, and the series may have further members that aren't given here. A pair of members is compared in the methods that have both. The methods disagree on it if two put it in opposite orders, each by more than any stated margin, and it's otherwise too close to tell if one is within that margin. Signs are counted likewise. A percentage is null where the mean size is within the margin. Agreement between methods doesn't show that they're right.", "quantities": [{"quantity": "the barrier from the lowest earlier minimum on the surface to the saddle, in eV", "methods_and_checks": ["A model of a step in thermal atomic layer etching. Materials and reagents are varied systematically, so this pair needn't be a known or workable etch. A star marks what is bound to the surface. Each gas is the one written molecule, though some would condense or form dimers, as those of Al and Ga do strongly. Plane-wave PAW DFT on slabs in the DFT code, with no zero-point terms. A learned potential proposed the structures, r²SCAN+rVV10 converged them, and any other method is a single point on those. This sort missed our check against the temperatures at which chlorosilanes begin to exchange Cl for F on fluoride powders, which tests only an order. Over 14 cases, the path's highest point over the free reagent in r²SCAN+rVV10 put 16 of 22 like pairs (73%) in the measured order, where the mark was 75% and chance gives 50%. No other reagent or sort of surface was tested. Si(CH₃)₄, which doesn't react, lay above SiCl₄ on 5 of the 5 fluorides that have both values, where the mark was 5 of 6. No single step's measured barrier was found. RPBE has no dispersion term, so can put a state that dispersion binds, as it does a large adsorbed molecule, far too high. The methods' agreement is therefore also counted without it. A search with twice the effort and another seed led DFT to a highest saddle or a product over 0.1 eV lower in 8 of 28 repeated cases (by up to 1.19 eV), and to another sort of outcome in 3. On bare oxides alone, it found a lower one in 4 of 7. "], "members": [{"member": "0", "note": "F* + BCl₃ → Cl* + BFCl₂. B goes to a terminal F of the same Al atom. The B–F bond forms before the path's start. Any barrier on the way into that adduct is unknown. It's on the prepared surface, which can rebuild to a lower form. Its own record lists a doubt.", "r²SCAN+rVV10": 0.07, "HSE06-D3(BJ)": 0.08, "rev-vdW-DF2": 0.06, "RPBE": 0.05, "ωB97M-V": 0.07}, {"member": "1", "note": "F* + BCl₃ → Cl* + BFCl₂. B goes to a bridging F of the same Al atom. A second try's path, which wasn't taken, has its top 1.4 eV lower in r²SCAN+rVV10, so there may be an easier way. Its own record lists a doubt. Its saddle is very loose, or another motion's.", "r²SCAN+rVV10": 2.46, "HSE06-D3(BJ)": 2.43, "rev-vdW-DF2": 2.31, "RPBE": 2.81, "ωB97M-V": 2.46}, {"member": "2", "note": "F* + BCl₃ → Cl* + BFCl₂. B goes to a terminal F that isn't bonded to that Al atom. Once the gas had left, the ligand moved to another atom. The forms with several ligands are from one search alone. Its starting surface may be metastable. No saddle was found on its path, and the barrier is unknown."}], "agreement": {"margin": 0.03, "all methods but RPBE": {"on_each_member's_sign": {"agree": 2, "disagree": 0}, "on_each_pair's_order": {"agree": 1, "disagree": 0}}, "all methods": {"on_each_member's_sign": {"agree": 2, "disagree": 0}, "on_each_pair's_order": {"agree": 1, "disagree": 0}}, "HSE06-D3(BJ) against r²SCAN+rVV10": {"on_each_member's_sign": {"agree": 2, "disagree": 0}, "on_each_pair's_order": {"agree": 1, "disagree": 0}, "mean_difference": -0.01, "mean_absolute_difference_as_percent_of_the_mean_size": 1.6, "mean_absolute_difference_in_changes_between_members_as_percent_of_their_mean_size": 1.7}, "rev-vdW-DF2 against r²SCAN+rVV10": {"on_each_member's_sign": {"agree": 2, "disagree": 0}, "on_each_pair's_order": {"agree": 1, "disagree": 0}, "mean_difference": -0.08, "mean_absolute_difference_as_percent_of_the_mean_size": 6.3, "mean_absolute_difference_in_changes_between_members_as_percent_of_their_mean_size": 5.9}, "ωB97M-V against r²SCAN+rVV10": {"on_each_member's_sign": {"agree": 2, "disagree": 0}, "on_each_pair's_order": {"agree": 1, "disagree": 0}, "mean_difference": 0.0, "mean_absolute_difference_as_percent_of_the_mean_size": 0.0, "mean_absolute_difference_in_changes_between_members_as_percent_of_their_mean_size": 0.0}, "RPBE against r²SCAN+rVV10": {"on_each_member's_sign": {"agree": 2, "disagree": 0}, "on_each_pair's_order": {"agree": 1, "disagree": 0}, "mean_difference": 0.165, "mean_absolute_difference_as_percent_of_the_mean_size": 14.6, "mean_absolute_difference_in_changes_between_members_as_percent_of_their_mean_size": 15.5}}}, {"quantity": "the largest rise on the whole way from the reactants to the products, any desorption included, in eV", "methods_and_checks": ["A model of a step in thermal atomic layer etching. Materials and reagents are varied systematically, so this pair needn't be a known or workable etch. A star marks what is bound to the surface. Each gas is the one written molecule, though some would condense or form dimers, as those of Al and Ga do strongly. Plane-wave PAW DFT on slabs in the DFT code, with no zero-point terms. A learned potential proposed the structures, r²SCAN+rVV10 converged them, and any other method is a single point on those. This sort missed our check against the temperatures at which chlorosilanes begin to exchange Cl for F on fluoride powders, which tests only an order. Over 14 cases, the path's highest point over the free reagent in r²SCAN+rVV10 put 16 of 22 like pairs (73%) in the measured order, where the mark was 75% and chance gives 50%. No other reagent or sort of surface was tested. Si(CH₃)₄, which doesn't react, lay above SiCl₄ on 5 of the 5 fluorides that have both values, where the mark was 5 of 6. No single step's measured barrier was found. RPBE has no dispersion term, so can put a state that dispersion binds, as it does a large adsorbed molecule, far too high. The methods' agreement is therefore also counted without it. A search with twice the effort and another seed led DFT to a highest saddle or a product over 0.1 eV lower in 8 of 28 repeated cases (by up to 1.19 eV), and to another sort of outcome in 3. On bare oxides alone, it found a lower one in 4 of 7. "], "members": [{"member": "0", "note": "F* + BCl₃ → Cl* + BFCl₂. B goes to a terminal F of the same Al atom. The B–F bond forms before the path's start. Any barrier on the way into that adduct is unknown. It's on the prepared surface, which can rebuild to a lower form. In r²SCAN+rVV10 it is the leaving molecule's desorption (with any later settling of the surface), after the exchange, from the most strongly bound state that a separate search found, into which no path was calculated. Along the path alone it's 0.36 eV. Its own record lists a doubt.", "r²SCAN+rVV10": 0.52, "HSE06-D3(BJ)": 0.42, "rev-vdW-DF2": 0.34, "RPBE": 0.53, "ωB97M-V": 0.51}, {"member": "1", "note": "F* + BCl₃ → Cl* + BFCl₂. B goes to a bridging F of the same Al atom. A second try's path, which wasn't taken, has its top 1.4 eV lower in r²SCAN+rVV10, so there may be an easier way. Its own record lists a doubt. Its saddle is very loose, or another motion's.", "r²SCAN+rVV10": 2.46, "HSE06-D3(BJ)": 2.43, "rev-vdW-DF2": 2.31, "RPBE": 3.24, "ωB97M-V": 2.46}, {"member": "2", "note": "F* + BCl₃ → Cl* + BFCl₂. B goes to a terminal F that isn't bonded to that Al atom. Once the gas had left, the ligand moved to another atom. The forms with several ligands are from one search alone. Its starting surface may be metastable. No saddle was found on its path, and the barrier is unknown."}], "agreement": {"margin": 0.03, "all methods but RPBE": {"on_each_member's_sign": {"agree": 2, "disagree": 0}, "on_each_pair's_order": {"agree": 1, "disagree": 0}}, "all methods": {"on_each_member's_sign": {"agree": 2, "disagree": 0}, "on_each_pair's_order": {"agree": 1, "disagree": 0}}, "HSE06-D3(BJ) against r²SCAN+rVV10": {"on_each_member's_sign": {"agree": 2, "disagree": 0}, "on_each_pair's_order": {"agree": 1, "disagree": 0}, "mean_difference": -0.065, "mean_absolute_difference_as_percent_of_the_mean_size": 4.4, "mean_absolute_difference_in_changes_between_members_as_percent_of_their_mean_size": 3.6}, "rev-vdW-DF2 against r²SCAN+rVV10": {"on_each_member's_sign": {"agree": 2, "disagree": 0}, "on_each_pair's_order": {"agree": 1, "disagree": 0}, "mean_difference": -0.165, "mean_absolute_difference_as_percent_of_the_mean_size": 11.1, "mean_absolute_difference_in_changes_between_members_as_percent_of_their_mean_size": 1.5}, "ωB97M-V against r²SCAN+rVV10": {"on_each_member's_sign": {"agree": 2, "disagree": 0}, "on_each_pair's_order": {"agree": 1, "disagree": 0}, "mean_difference": -0.005, "mean_absolute_difference_as_percent_of_the_mean_size": 0.3, "mean_absolute_difference_in_changes_between_members_as_percent_of_their_mean_size": 0.5}, "RPBE against r²SCAN+rVV10": {"on_each_member's_sign": {"agree": 2, "disagree": 0}, "on_each_pair's_order": {"agree": 1, "disagree": 0}, "mean_difference": 0.395, "mean_absolute_difference_as_percent_of_the_mean_size": 26.5, "mean_absolute_difference_in_changes_between_members_as_percent_of_their_mean_size": 39.7}}}, {"quantity": "the saddle's energy from the gas, in eV", "methods_and_checks": ["A model of a step in thermal atomic layer etching. Materials and reagents are varied systematically, so this pair needn't be a known or workable etch. A star marks what is bound to the surface. Each gas is the one written molecule, though some would condense or form dimers, as those of Al and Ga do strongly. Plane-wave PAW DFT on slabs in the DFT code, with no zero-point terms. A learned potential proposed the structures, r²SCAN+rVV10 converged them, and any other method is a single point on those. This sort missed our check against the temperatures at which chlorosilanes begin to exchange Cl for F on fluoride powders, which tests only an order. Over 14 cases, the path's highest point over the free reagent in r²SCAN+rVV10 put 16 of 22 like pairs (73%) in the measured order, where the mark was 75% and chance gives 50%. No other reagent or sort of surface was tested. Si(CH₃)₄, which doesn't react, lay above SiCl₄ on 5 of the 5 fluorides that have both values, where the mark was 5 of 6. No single step's measured barrier was found. RPBE has no dispersion term, so can put a state that dispersion binds, as it does a large adsorbed molecule, far too high. The methods' agreement is therefore also counted without it. A search with twice the effort and another seed led DFT to a highest saddle or a product over 0.1 eV lower in 8 of 28 repeated cases (by up to 1.19 eV), and to another sort of outcome in 3. On bare oxides alone, it found a lower one in 4 of 7. "], "members": [{"member": "0", "note": "F* + BCl₃ → Cl* + BFCl₂. B goes to a terminal F of the same Al atom. The B–F bond forms before the path's start. Any barrier on the way into that adduct is unknown. It's on the prepared surface, which can rebuild to a lower form. Its own record lists a doubt.", "r²SCAN+rVV10": -0.43, "HSE06-D3(BJ)": -0.43, "rev-vdW-DF2": -0.26, "RPBE": 0.53, "ωB97M-V": -0.45}, {"member": "1", "note": "F* + BCl₃ → Cl* + BFCl₂. B goes to a bridging F of the same Al atom. A second try's path, which wasn't taken, has its top 1.4 eV lower in r²SCAN+rVV10, so there may be an easier way. Its own record lists a doubt. Its saddle is very loose, or another motion's.", "r²SCAN+rVV10": 1.95, "HSE06-D3(BJ)": 1.91, "rev-vdW-DF2": 1.98, "RPBE": 3.24, "ωB97M-V": 1.94}, {"member": "2", "note": "F* + BCl₃ → Cl* + BFCl₂. B goes to a terminal F that isn't bonded to that Al atom. Once the gas had left, the ligand moved to another atom. The forms with several ligands are from one search alone. Its starting surface may be metastable. No saddle was found on its path, and the barrier is unknown."}], "agreement": {"margin": 0.03, "all methods but RPBE": {"on_each_member's_sign": {"agree": 2, "disagree": 0}, "on_each_pair's_order": {"agree": 1, "disagree": 0}}, "all methods": {"on_each_member's_sign": {"agree": 1, "disagree": 1}, "on_each_pair's_order": {"agree": 1, "disagree": 0}}, "HSE06-D3(BJ) against r²SCAN+rVV10": {"on_each_member's_sign": {"agree": 2, "disagree": 0}, "on_each_pair's_order": {"agree": 1, "disagree": 0}, "mean_difference": -0.02, "mean_absolute_difference_as_percent_of_the_mean_size": 1.7, "mean_absolute_difference_in_changes_between_members_as_percent_of_their_mean_size": 1.7}, "rev-vdW-DF2 against r²SCAN+rVV10": {"on_each_member's_sign": {"agree": 2, "disagree": 0}, "on_each_pair's_order": {"agree": 1, "disagree": 0}, "mean_difference": 0.1, "mean_absolute_difference_as_percent_of_the_mean_size": 8.4, "mean_absolute_difference_in_changes_between_members_as_percent_of_their_mean_size": 5.9}, "ωB97M-V against r²SCAN+rVV10": {"on_each_member's_sign": {"agree": 2, "disagree": 0}, "on_each_pair's_order": {"agree": 1, "disagree": 0}, "mean_difference": -0.015, "mean_absolute_difference_as_percent_of_the_mean_size": 1.3, "mean_absolute_difference_in_changes_between_members_as_percent_of_their_mean_size": 0.4}, "RPBE against r²SCAN+rVV10": {"on_each_member's_sign": {"agree": 1, "disagree": 1}, "on_each_pair's_order": {"agree": 1, "disagree": 0}, "mean_difference": 1.12, "mean_absolute_difference_as_percent_of_the_mean_size": 94.5, "mean_absolute_difference_in_changes_between_members_as_percent_of_their_mean_size": 13.9}}}, {"quantity": "the adsorption energy, in eV", "methods_and_checks": ["A model of a step in thermal atomic layer etching. Materials and reagents are varied systematically, so this pair needn't be a known or workable etch. A star marks what is bound to the surface. Each gas is the one written molecule, though some would condense or form dimers, as those of Al and Ga do strongly. Plane-wave PAW DFT on slabs in the DFT code, with no zero-point terms. A learned potential proposed the structures, r²SCAN+rVV10 converged them, and any other method is a single point on those. This sort missed our check against the temperatures at which chlorosilanes begin to exchange Cl for F on fluoride powders, which tests only an order. Over 14 cases, the path's highest point over the free reagent in r²SCAN+rVV10 put 16 of 22 like pairs (73%) in the measured order, where the mark was 75% and chance gives 50%. No other reagent or sort of surface was tested. Si(CH₃)₄, which doesn't react, lay above SiCl₄ on 5 of the 5 fluorides that have both values, where the mark was 5 of 6. No single step's measured barrier was found. RPBE has no dispersion term, so can put a state that dispersion binds, as it does a large adsorbed molecule, far too high. The methods' agreement is therefore also counted without it. A search with twice the effort and another seed led DFT to a highest saddle or a product over 0.1 eV lower in 8 of 28 repeated cases (by up to 1.19 eV), and to another sort of outcome in 3. On bare oxides alone, it found a lower one in 4 of 7. "], "members": [{"member": "0", "note": "F* + BCl₃ → Cl* + BFCl₂. The gas is bound as an adduct, by its B to the surface's F. It's on the prepared surface, which can rebuild to a lower form. Its own record lists a doubt.", "r²SCAN+rVV10": -0.51, "HSE06-D3(BJ)": -0.51, "rev-vdW-DF2": -0.32, "RPBE": 0.49, "ωB97M-V": -0.52}, {"member": "1", "note": "F* + BCl₃ → Cl* + BFCl₂. The gas is bound as an adduct, by its B to the surface's F. Its own record lists a doubt.", "r²SCAN+rVV10": -0.51, "HSE06-D3(BJ)": -0.52, "rev-vdW-DF2": -0.34, "RPBE": 0.43, "ωB97M-V": -0.52}, {"member": "2", "note": "F* + BCl₃ → Cl* + BFCl₂. The gas is bound as an adduct, by its B to the surface's F. Once the gas had left, the ligand moved to another atom. The forms with several ligands are from one search alone. Its starting surface may be metastable. Its own record lists a doubt.", "r²SCAN+rVV10": -0.51, "HSE06-D3(BJ)": -0.53, "rev-vdW-DF2": -0.35, "RPBE": 0.43, "ωB97M-V": -0.53}], "agreement": {"margin": 0.03, "all methods but RPBE": {"on_each_member's_sign": {"agree": 3, "disagree": 0}, "on_each_pair's_order": {"agree": 0, "disagree": 0, "too_close_to_tell": 3}}, "all methods": {"on_each_member's_sign": {"agree": 0, "disagree": 3}, "on_each_pair's_order": {"agree": 0, "disagree": 0, "too_close_to_tell": 3}}, "HSE06-D3(BJ) against r²SCAN+rVV10": {"on_each_member's_sign": {"agree": 3, "disagree": 0}, "on_each_pair's_order": {"agree": 0, "disagree": 0, "too_close_to_tell": 3}, "mean_difference": -0.01, "mean_absolute_difference_as_percent_of_the_mean_size": 2.0, "mean_absolute_difference_in_changes_between_members_as_percent_of_their_mean_size": null}, "rev-vdW-DF2 against r²SCAN+rVV10": {"on_each_member's_sign": {"agree": 3, "disagree": 0}, "on_each_pair's_order": {"agree": 0, "disagree": 0, "too_close_to_tell": 3}, "mean_difference": 0.173, "mean_absolute_difference_as_percent_of_the_mean_size": 34.0, "mean_absolute_difference_in_changes_between_members_as_percent_of_their_mean_size": null}, "ωB97M-V against r²SCAN+rVV10": {"on_each_member's_sign": {"agree": 3, "disagree": 0}, "on_each_pair's_order": {"agree": 0, "disagree": 0, "too_close_to_tell": 3}, "mean_difference": -0.0133, "mean_absolute_difference_as_percent_of_the_mean_size": 2.6, "mean_absolute_difference_in_changes_between_members_as_percent_of_their_mean_size": null}, "RPBE against r²SCAN+rVV10": {"on_each_member's_sign": {"agree": 0, "disagree": 3}, "on_each_pair's_order": {"agree": 0, "disagree": 0, "too_close_to_tell": 3}, "mean_difference": 0.96, "mean_absolute_difference_as_percent_of_the_mean_size": 188.2, "mean_absolute_difference_in_changes_between_members_as_percent_of_their_mean_size": null}}}, {"quantity": "the reaction energy, in eV", "methods_and_checks": ["A model of a step in thermal atomic layer etching. Materials and reagents are varied systematically, so this pair needn't be a known or workable etch. A star marks what is bound to the surface. Each gas is the one written molecule, though some would condense or form dimers, as those of Al and Ga do strongly. Plane-wave PAW DFT on slabs in the DFT code, with no zero-point terms. A learned potential proposed the structures, r²SCAN+rVV10 converged them, and any other method is a single point on those. This sort missed our check against the temperatures at which chlorosilanes begin to exchange Cl for F on fluoride powders, which tests only an order. Over 14 cases, the path's highest point over the free reagent in r²SCAN+rVV10 put 16 of 22 like pairs (73%) in the measured order, where the mark was 75% and chance gives 50%. No other reagent or sort of surface was tested. Si(CH₃)₄, which doesn't react, lay above SiCl₄ on 5 of the 5 fluorides that have both values, where the mark was 5 of 6. No single step's measured barrier was found. RPBE has no dispersion term, so can put a state that dispersion binds, as it does a large adsorbed molecule, far too high. The methods' agreement is therefore also counted without it. A search with twice the effort and another seed led DFT to a highest saddle or a product over 0.1 eV lower in 8 of 28 repeated cases (by up to 1.19 eV), and to another sort of outcome in 3. On bare oxides alone, it found a lower one in 4 of 7. "], "members": [{"member": "0", "note": "F* + BCl₃ → Cl* + BFCl₂. It's on the prepared surface, which can rebuild to a lower form. Its own record lists a doubt.", "r²SCAN+rVV10": -0.4, "HSE06-D3(BJ)": -0.46, "rev-vdW-DF2": -0.35, "RPBE": -0.29, "ωB97M-V": -0.44}, {"member": "1", "note": "F* + BCl₃ → Cl* + BFCl₂. Its own record lists a doubt. ", "r²SCAN+rVV10": 0.68, "HSE06-D3(BJ)": 0.5, "rev-vdW-DF2": 0.69, "RPBE": 0.91, "ωB97M-V": 0.62}, {"member": "2", "note": "F* + BCl₃ → Cl* + BFCl₂. Once the gas had left, the ligand moved to another atom. A first search with the ligand held on the reacting atom put it 1.4 eV higher in r²SCAN+rVV10. The forms with several ligands are from one search alone. Its starting surface may be metastable. Its own record lists a doubt.", "r²SCAN+rVV10": -0.41, "HSE06-D3(BJ)": -0.47, "rev-vdW-DF2": -0.35, "RPBE": -0.28, "ωB97M-V": -0.45}], "agreement": {"margin": 0.03, "all methods but RPBE": {"on_each_member's_sign": {"agree": 3, "disagree": 0}, "on_each_pair's_order": {"agree": 2, "disagree": 0, "too_close_to_tell": 1}}, "all methods": {"on_each_member's_sign": {"agree": 3, "disagree": 0}, "on_each_pair's_order": {"agree": 2, "disagree": 0, "too_close_to_tell": 1}}, "HSE06-D3(BJ) against r²SCAN+rVV10": {"on_each_member's_sign": {"agree": 3, "disagree": 0}, "on_each_pair's_order": {"agree": 2, "disagree": 0, "too_close_to_tell": 1}, "mean_difference": -0.1, "mean_absolute_difference_as_percent_of_the_mean_size": 20.1, "mean_absolute_difference_in_changes_between_members_as_percent_of_their_mean_size": 11.0}, "rev-vdW-DF2 against r²SCAN+rVV10": {"on_each_member's_sign": {"agree": 3, "disagree": 0}, "on_each_pair's_order": {"agree": 2, "disagree": 0, "too_close_to_tell": 1}, "mean_difference": 0.04, "mean_absolute_difference_as_percent_of_the_mean_size": 8.1, "mean_absolute_difference_in_changes_between_members_as_percent_of_their_mean_size": 4.6}, "ωB97M-V against r²SCAN+rVV10": {"on_each_member's_sign": {"agree": 3, "disagree": 0}, "on_each_pair's_order": {"agree": 2, "disagree": 0, "too_close_to_tell": 1}, "mean_difference": -0.0467, "mean_absolute_difference_as_percent_of_the_mean_size": 9.4, "mean_absolute_difference_in_changes_between_members_as_percent_of_their_mean_size": 1.8}, "RPBE against r²SCAN+rVV10": {"on_each_member's_sign": {"agree": 3, "disagree": 0}, "on_each_pair's_order": {"agree": 2, "disagree": 0, "too_close_to_tell": 1}, "mean_difference": 0.157, "mean_absolute_difference_as_percent_of_the_mean_size": 31.5, "mean_absolute_difference_in_changes_between_members_as_percent_of_their_mean_size": 11.0}}}]}